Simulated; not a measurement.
{"material": "amorphous SiO₂/largely crystalline HfO₂ with an oxide layer of 75% Al and 25% Te", "family": "dipole layers between amorphous silica and largely crystalline hafnia", "design": {"dopant": "Al", "codopant": "Te", "share": 25}, "added_cations_1e14_per_cm2": {"Al": 5.44, "Te": 1.81}, "method": "Learned potentials made this structure. NEP89 quenched the two films, and PET-MAD relaxed them, and then, with every mass set to 25 u, melted the middle of the stack at 5000 K, held it at 3200 K for 4.5 ps, cooled it to 1400 K in 9 ps and then to 100 K, and relaxed it. r²SCAN at 500 eV (PAW, Γ point, dipole correction) then relaxed it for up to 12 steps, towards 0.12 eV/Å. Atoms tagged 0 stayed where the potentials put them, and those tagged 2 moved as one body. The undoped stacks' and crystalline oxides' values were calculated beforehand in the DFT code, with the same PAW files. A threshold shift is the vacuum step of a blank, which is the same stack with a layer of HfO₂, less this stack's.", "check_against_measurements": "This method missed its check: for six elements, differences between mean shifts were 0.32 V off, where 0.25 was allowed and predicting no change gives 0.44. That supports a large change's direction, and not its size. The other quantities are unchecked. Measured with Al alone, in other stacks: +40 mV for each 10¹⁴/cm² (Suarez-Segovia et al., IEEE Electron Device Letters), and +0.12 V for 0.56 nm of its oxide (Zheng et al., IEEE Transactions on Electron Devices, 2022). No measured shift was compared for Te.", "limits": "There is no silicon channel, gate metal or fixed charge, and the layer was put at the interface by hand. The potentials have no explicit long-range electrostatics. PET-MAD's energies favour large dipoles more than r²SCAN's do, so it probably exaggerates differences between layers. The slab's free faces can set its gap. The melt's height is fixed by an assumed volume for each oxide, which the added thickness mostly repeats.", "note": "This is one small glass. Its step scatters from glass to glass by 0.6 to 1.2 V, depending on the layer, so only the mean of many is a prediction. A state's shares are as the DFT code divides it among the atoms, and another division would give other shares.", "zero_of_the_shifts": "The blank only adds HfO₂ to HfO₂, which should shift nothing, yet its vacuum step lies 0.26 ± 0.05 V from that of the stack with no layer, for an unknown cause. So the zero of these shifts is unsure by about that much, and those from the blank were mostly more negative than the measured ones. This layer's mean shift is negative from the blank and positive from the stack with no layer, so the calculation doesn't show which way it moves a threshold.", "threshold_shift_of_all_cells_V": {"mean": -0.056, "standard_error": 0.079, "cells": 127, "mean_from_the_stack_with_no_layer": 0.21}, "r2SCAN": {"vacuum_step_hafnia_less_silica_eV": -1.329, "slab_gap_eV": 3.879, "highest_filled_state_shares": {"O": 0.96, "Si": 0.0, "Hf": 0.04, "Al": 0.0, "Te": 0.0}, "lowest_empty_state_shares": {"O": 0.45, "Si": 0.02, "Hf": 0.02, "Al": 0.03, "Te": 0.48}, "threshold_shift_V": -0.567, "largest_force_left_eV_per_angstrom": 0.105, "dopants": {"Al": {"effective_coordination_number": 3.94, "oxygen_bond_angstrom": 1.758, "share_of_its_oxygens_on_Si": 0.47, "share_of_its_oxygens_on_Hf": 0.53}, "Te": {"effective_coordination_number": 3.48, "oxygen_bond_angstrom": 1.937, "share_of_its_oxygens_on_Si": 0.71, "share_of_its_oxygens_on_Hf": 0.43}}, "Si_O_Si_bridges": 41, "oxygens_on_one_Si": 14, "O_O_bonds": 0}, "structure_from_the_learned_potentials": {"cell_angstrom": [10.5, 10.5, 29.0], "elements": "O O O O Si Si O Si Si Si Si O O Si O O O O Si O O O Si O O O Si Si O Si Si Si Si O O O O Si O O O Si O Si O O O O Si O O O O O O Si Si O Si O O O O O Si O O O O Si O O Hf O O O O O O O O O O O O O O Hf O Hf O Hf O O Hf O O O O O Hf Hf O Hf O O O O O Hf O Hf Hf Hf O Hf O Hf O Hf O O O O O O Hf Hf Hf O Hf O O O Hf Hf Hf O O O O Hf Hf O Al Al O O O Al O O Al O O O Te Te O Al O O Al O O", "tags": "111001101011111101001001001001000101011101111011100000110100111010100101112111121122211222112212121121212222222112221212121211122212112121121112111111111111111111111", "positions_angstrom": [[9.162, 5.799, 11.816], [0.514, 7.563, 12.549], [0.297, 5.185, 13.731], [1.158, 9.436, 7.424], [10.282, 9.322, 8.231], [7.6, 5.898, 12.226], [1.697, 3.05, 10.362], [3.871, 9.848, 6.739], [1.35, 5.152, 14.951], [7.702, 5.45, 6.69], [3.744, 0.218, 9.668], [4.738, 7.333, 11.298], [1.241, 5.461, 11.27], [10.29, 8.765, 13.39], [5.987, 9.522, 12.877], [9.179, 0.653, 14.932], [6.388, 6.367, 6.491], [1.769, 2.027, 12.745], [8.786, 3.986, 9.083], [4.925, 8.612, 6.569], [10.245, 4.562, 9.344], [4.45, 1.598, 9.06], [5.206, 7.167, 7.252], [8.035, 0.702, 10.737], [5.641, 7.363, 8.817], [8.546, 9.056, 5.651], [4.661, 8.782, 12.064], [4.771, 2.083, 7.547], [7.656, 3.997, 5.956], [1.22, 4.524, 9.963], [1.164, 9.407, 5.813], [3.706, 4.853, 8.147], [9.131, 0.048, 6.054], [4.705, 5.095, 9.485], [3.899, 6.18, 7.211], [8.13, 3.35, 10.43], [9.299, 10.493, 7.683], [7.691, 2.147, 11.441], [5.664, 3.935, 14.848], [3.302, 7.523, 18.04], [9.624, 7.906, 7.77], [9.479, 10.444, 10.982], [2.31, 3.842, 14.679], [8.211, 1.819, 14.458], [4.492, 9.852, 10.827], [0.422, 7.996, 5.405], [2.379, 0.61, 10.435], [6.839, 6.042, 10.798], [5.445, 6.439, 10.116], [3.931, 3.467, 7.315], [6.352, 2.299, 7.415], [4.395, 0.877, 6.504], [0.125, 0.099, 5.347], [2.744, 9.601, 5.554], [3.671, 8.576, 13.327], [1.476, 1.703, 11.194], [9.46, 7.758, 6.134], [9.345, 9.559, 12.313], [7.792, 2.586, 6.761], [8.871, 6.288, 5.914], [8.431, 2.133, 12.902], [6.092, 2.272, 11.846], [7.295, 7.018, 13.315], [8.246, 1.367, 5.772], [2.636, 2.371, 14.051], [8.867, 2.793, 7.972], [10.46, 1.222, 11.119], [2.251, 5.004, 8.846], [7.91, 5.144, 8.296], [0.165, 6.024, 12.337], [3.472, 9.816, 8.327], [10.156, 9.49, 9.83], [2.13, 2.303, 17.328], [2.923, 0.665, 18.148], [1.508, 9.439, 23.65], [5.917, 0.524, 17.57], [2.176, 6.478, 15.2], [8.751, 4.396, 17.872], [5.704, 5.814, 19.618], [6.75, 5.941, 23.653], [3.227, 9.348, 19.897], [2.772, 4.135, 18.048], [1.822, 7.688, 21.833], [9.565, 9.444, 23.6], [9.562, 5.948, 23.608], [8.515, 7.792, 18.044], [0.493, 2.419, 19.124], [5.603, 0.691, 23.222], [4.352, 4.198, 21.64], [8.194, 5.944, 22.131], [5.738, 9.586, 19.73], [4.662, 7.683, 19.537], [4.352, 0.691, 21.635], [7.078, 4.193, 21.837], [7.27, 6.058, 18.206], [7.077, 0.692, 21.837], [3.144, 5.929, 19.952], [4.308, 5.951, 23.598], [8.448, 5.955, 19.957], [0.762, 7.643, 17.946], [5.606, 4.192, 23.225], [4.547, 0.783, 19.416], [7.076, 7.693, 21.84], [4.395, 4.176, 19.481], [1.826, 0.691, 21.833], [9.605, 0.692, 21.647], [9.564, 2.442, 23.602], [6.751, 9.443, 23.653], [1.823, 4.195, 21.827], [2.94, 9.44, 22.117], [4.309, 9.444, 23.59], [9.795, 0.767, 19.593], [2.074, 9.22, 18.108], [0.36, 0.69, 23.228], [9.604, 4.195, 21.648], [5.602, 7.692, 23.226], [7.012, 9.061, 15.531], [0.36, 4.191, 23.229], [9.467, 8.13, 14.613], [0.358, 7.69, 23.231], [5.841, 4.658, 17.29], [1.507, 5.937, 23.651], [0.497, 9.601, 19.485], [1.507, 2.444, 23.644], [4.032, 2.459, 16.589], [3.364, 2.445, 20.067], [5.864, 2.563, 16.82], [2.943, 5.942, 22.12], [8.192, 9.443, 22.129], [4.31, 2.443, 23.589], [9.742, 4.035, 19.596], [6.751, 2.442, 23.649], [6.061, 7.761, 18.042], [0.126, 2.365, 16.604], [8.195, 2.442, 22.128], [9.87, 7.733, 19.468], [2.942, 2.444, 22.115], [5.596, 2.603, 18.918], [8.541, 2.411, 20.06], [9.605, 7.689, 21.647], [0.456, 5.714, 19.507], [1.937, 5.999, 18.208], [7.165, 9.486, 18.278], [4.352, 7.691, 21.637], [1.772, 10.147, 15.268], [5.863, 5.518, 15.671], [0.978, 9.722, 13.849], [6.632, 1.31, 14.84], [2.241, 1.348, 15.249], [9.872, 0.739, 16.49], [0.51, 4.922, 16.349], [4.186, 2.179, 13.616], [7.86, 7.563, 14.879], [8.439, 9.495, 19.984], [7.463, 6.243, 16.018], [0.808, 10.296, 16.763], [5.667, 10.07, 14.692], [5.313, 3.704, 12.935], [4.868, 6.804, 15.182], [3.421, 7.67, 14.886], [7.128, 4.462, 12.834], [8.788, 0.432, 17.837], [9.596, 3.807, 16.44], [8.292, 3.093, 15.482], [2.931, 9.046, 15.957]]}, "structure_after_r2SCAN": {"cell_angstrom": [10.5, 10.5, 29.0], "elements": "O O O O Si Si O Si Si Si Si O O Si O O O O Si O O O Si O O O Si Si O Si Si Si Si O O O O Si O O O Si O Si O O O O Si O O O O O O Si Si O Si O O O O O Si O O O O Si O O Hf O O O O O O O O O O O O O O Hf O Hf O Hf O O Hf O O O O O Hf Hf O Hf O O O O O Hf O Hf Hf Hf O Hf O Hf O Hf O O O O O O Hf Hf Hf O Hf O O O Hf Hf Hf O O O O Hf Hf O Al Al O O O Al O O Al O O O Te Te O Al O O Al O O", "tags": "111001101011111101001001001001000101011101111011100000110100111010100101112111121122211222112212121121212222222112221212121211122212112121121112111111111111111111111", "positions_angstrom": [[9.263, 5.654, 11.716], [0.594, 7.468, 12.371], [0.386, 5.161, 13.684], [1.158, 9.436, 7.424], [10.282, 9.322, 8.231], [7.705, 5.843, 12.108], [1.569, 2.879, 10.076], [3.871, 9.848, 6.739], [1.47, 5.045, 14.859], [7.702, 5.45, 6.69], [3.789, 0.192, 9.665], [4.829, 7.257, 11.284], [1.338, 5.23, 11.274], [10.381, 8.665, 13.237], [6.034, 9.406, 12.87], [9.234, 0.483, 14.67], [6.388, 6.367, 6.491], [1.755, 2.164, 12.579], [8.786, 3.986, 9.083], [4.925, 8.612, 6.569], [10.232, 4.608, 9.306], [4.45, 1.598, 9.06], [5.206, 7.167, 7.252], [8.043, 0.617, 10.652], [5.641, 7.363, 8.817], [8.546, 9.056, 5.651], [4.73, 8.723, 12.005], [4.771, 2.083, 7.547], [7.656, 3.997, 5.956], [1.208, 4.425, 9.886], [1.164, 9.407, 5.813], [3.706, 4.853, 8.147], [9.131, 0.048, 6.054], [4.735, 5.064, 9.459], [3.899, 6.18, 7.211], [8.168, 3.313, 10.4], [9.299, 10.493, 7.683], [7.717, 2.071, 11.326], [5.716, 3.823, 14.636], [3.563, 7.407, 17.695], [9.624, 7.906, 7.77], [9.47, 10.351, 10.952], [2.433, 3.754, 14.576], [8.257, 1.658, 14.273], [4.586, 9.804, 10.778], [0.422, 7.996, 5.405], [2.439, 0.53, 10.48], [6.926, 5.983, 10.694], [5.506, 6.392, 10.078], [3.931, 3.467, 7.315], [6.352, 2.299, 7.415], [4.395, 0.877, 6.504], [0.125, 0.099, 5.347], [2.744, 9.601, 5.554], [3.671, 8.494, 13.203], [1.456, 1.64, 11.086], [9.46, 7.758, 6.134], [9.315, 9.42, 12.248], [7.792, 2.586, 6.761], [8.871, 6.288, 5.914], [8.475, 2.101, 12.762], [6.134, 2.256, 11.691], [7.489, 7.026, 13.143], [8.246, 1.367, 5.772], [2.73, 2.331, 13.835], [8.867, 2.793, 7.972], [10.459, 1.107, 11.129], [2.251, 5.004, 8.846], [7.91, 5.144, 8.296], [0.25, 5.916, 12.246], [3.472, 9.816, 8.327], [10.182, 9.424, 9.822], [2.325, 2.178, 17.052], [3.141, 0.524, 17.83], [1.833, 9.29, 23.286], [6.103, 0.336, 17.167], [2.364, 6.316, 15.212], [8.898, 4.212, 17.612], [6.005, 5.678, 19.346], [7.075, 5.791, 23.289], [3.52, 9.209, 19.559], [3.005, 4.014, 17.698], [2.147, 7.539, 21.469], [9.89, 9.294, 23.236], [9.887, 5.799, 23.243], [8.765, 7.616, 17.694], [0.788, 2.266, 18.722], [5.928, 0.542, 22.857], [4.678, 4.049, 21.276], [8.52, 5.795, 21.767], [6.021, 9.452, 19.357], [4.923, 7.537, 19.187], [4.677, 0.542, 21.271], [7.403, 4.044, 21.473], [7.516, 5.893, 17.939], [7.402, 0.543, 21.473], [3.452, 5.787, 19.579], [4.633, 5.802, 23.234], [8.762, 5.818, 19.625], [1.012, 7.521, 17.623], [5.932, 4.043, 22.86], [4.807, 0.641, 19.049], [7.402, 7.544, 21.475], [4.688, 4.042, 19.085], [2.151, 0.542, 21.469], [9.93, 0.543, 21.283], [9.889, 2.293, 23.238], [7.076, 9.294, 23.289], [2.148, 4.046, 21.463], [3.265, 9.291, 21.753], [4.634, 9.294, 23.226], [10.058, 0.603, 19.234], [2.315, 9.1, 17.808], [0.685, 0.541, 22.864], [9.929, 4.046, 21.284], [5.927, 7.543, 22.861], [7.242, 8.938, 15.432], [0.686, 4.042, 22.864], [9.678, 7.999, 14.52], [0.683, 7.54, 22.867], [5.961, 4.532, 17.06], [1.832, 5.788, 23.287], [0.769, 9.46, 19.18], [1.832, 2.295, 23.28], [4.246, 2.288, 16.339], [3.654, 2.317, 19.682], [6.082, 2.431, 16.507], [3.268, 5.793, 21.756], [8.518, 9.293, 21.765], [4.635, 2.294, 23.225], [10.048, 3.902, 19.25], [7.076, 2.293, 23.284], [6.309, 7.586, 17.708], [0.284, 2.237, 16.209], [8.52, 2.293, 21.763], [10.132, 7.583, 19.115], [3.267, 2.295, 21.751], [5.913, 2.426, 18.592], [8.873, 2.265, 19.708], [9.93, 7.54, 21.283], [0.748, 5.566, 19.157], [2.205, 5.881, 17.837], [7.422, 9.316, 17.91], [4.677, 7.542, 21.273], [1.948, 10.035, 14.982], [5.996, 5.398, 15.448], [1.055, 9.683, 13.6], [6.68, 1.148, 14.599], [2.433, 1.219, 14.969], [10.056, 0.609, 16.159], [0.615, 4.787, 16.223], [4.241, 2.168, 13.314], [8.06, 7.441, 14.732], [8.728, 9.336, 19.619], [7.633, 6.043, 15.748], [0.992, 10.195, 16.48], [5.79, 9.892, 14.71], [5.365, 3.693, 12.733], [5.042, 6.715, 14.937], [3.555, 7.534, 14.722], [7.177, 4.455, 12.76], [8.989, 0.3, 17.51], [9.712, 3.638, 16.176], [8.309, 2.892, 15.352], [3.073, 8.936, 15.719]]}, "run_times": ["melt and quench of 2 cells with the learned potential PET-MAD, 64 runs (165 atoms): 1,908 to 4,987 s each on 4 vCPUs (AMD EPYC, Intel Xeon).", "r²SCAN relaxation, 128 runs (165 atoms): 108 to 736 s each on 16 vCPUs (AMD EPYC, Intel Xeon).", "HSE06 single point, 4 runs (165 atoms): 373 to 729 s each on 16 vCPUs (AMD EPYC, Intel Xeon)."]}